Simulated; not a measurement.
{"formula": "PdAu2Sn2", "space_group": "C2/c", "property": "electric field gradients and quadrupole couplings", "method": {"name": "r²SCAN", "program": "our DFT code", "known_error": "These runs use's own PAW data, which differ from the ground state's."}, "notes": ["The gradients are for atoms at rest. Vzz is the tensor's principal value of largest size. A coupling is the size of eQVzz/h, for the isotope's tabulated quadrupole moment Q (Stone, IAEA, INDC(NDS)-0833, 2021).", "Spin–orbit coupling is left out, which can move the gradients at and beside Au and Sn. In our tests it moved some heavy elements' by next to nothing, and Bi's in Bi₂Se₃ by over half."], "caution": "Some of these results are doubtful; see the notes after them.", "values": {"sites": {"Pd": {"Vzz_1e21_V_per_m2": 3.37, "asymmetry": 0.56, "isotope": "105Pd", "quadrupole_coupling_size_MHz": 53.8, "highest_NQR_line_MHz": 15.3}, "Au": {"Vzz_1e21_V_per_m2": 10.1, "asymmetry": 0.36, "Vzz_axis": "at 57° to its shortest bond (to Sn)", "isotope": "197Au", "quadrupole_coupling_size_MHz": 133, "highest_NQR_line_MHz": 68.1}, "Sn": {"Vzz_1e21_V_per_m2": 9.2, "asymmetry": 0.57}}}, "structure": {"cell": {"a": 8.973, "b": 6.729, "c": 7.067, "beta": 110.84}, "sites": [["Pd", "4e", 0, 0.2247, 0.25], ["Au", "8f", 0.1117, 0.3821, 0.9495], ["Sn", "8f", 0.1609, 0.0976, 0.6521]], "relaxed_in": "r²SCAN", "starting_structure": "a calculated one from the Alexandria database"}, "ground_state": {"method": "r²SCAN", "program": "our DFT code", "energy_above_hull_meV_per_atom": 89, "magnetic_order": "none"}, "notes_on_the_results": {"notes": ["By Löwdin's projections in our DFT code, Au's d orbitals hold 9.68 electrons, and dxy + dx²−y² − (dxz + dyz)/2 − dz² is 0.00, with z along the axis of Vzz. These counts move charge from anions to cations, so they compare only between sites with like neighbours, and to about 0.03 electron. A positive imbalance makes Vzz more positive, but uneven p orbitals, which aren't counted, often outweigh it.", "The gradient at Pd is what is left of large parts that cancel. In our repeats of gradients over 0.3 × 10²¹ V/m² that passed our other checks, our DFT code's and VASP's sizes differed by over a quarter at 3 of 36 sites of Pd.", "The gradient at Au is less sure than the known error says. Those of linear gold(I) were 11 to 38% too small, and those of square-planar gold(III) up to 1.9 mm/s off, most of all where the measured one is near zero.", "At Pd and Sn, a coarser mesh of k-points may change the gradient by up to a quarter, or by 0.04 × 10²¹ V/m² where it is small."]}, "run_times": {"this_property": ["Our DFT code, r²SCAN single point with electric field gradients (10 atoms, 1,920 k-points): 63 s on 16 vCPUs (Intel Xeon).", "Our DFT code, r²SCAN single point with electric field gradients on a coarser k-mesh as a check (10 atoms, 980 k-points): 77 s on 16 vCPUs (Intel Xeon).", "Our DFT code, r²SCAN single point (10 atoms, 432 k-points): 13 s on 16 vCPUs (AMD EPYC).", "Together these used 41 vCPU-minutes."]}}